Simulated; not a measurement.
{"formula": "NaCeSiS4", "space_group": "P2_1/m", "property": "refractive index and optical absorption", "method": {"name": "r²SCAN by independent particles, moved to HSE06's gap, without excitons, local fields, phonons or spin–orbit coupling", "program": "dft", "known_error": "We have no test on magnets, and in our tests on 54 other crystals with direct gaps over 1.2 eV, it missed the refractive index measured below the gap by 3% on average."}, "notes": ["Spin–orbit coupling, which is left out, splits a partly filled f shell, and may change the gap and this spectrum markedly.", "The onsets share the error of HSE06's gap. We have no test on such magnets, and in our tests on 44 magnetic insulators of 3d metals HSE06 missed the measured gap by 0.7 eV on average.", "The remaining notes are on the crystal's structure and ground state.", "r²SCAN leaves the 4f electron of trivalent Ce at the Fermi level, which can make an insulator a metal. A partly filled 4f shell has several states in r²SCAN, and a calculation can end in one that is up to 0.1 eV per atom above the lowest.", "r²SCAN can choose the wrong magnetic order, or give one to a crystal that really has none."], "caution": "Some of these results are doubtful; see the notes after them.", "structure": {"cell": {"a": 6.543, "b": 6.549, "c": 8.018, "beta": 105.44}, "sites": [["Na", "2e", 0.2527, 0.25, 0.0589], ["Ce", "2e", 0.2317, 0.25, 0.5559], ["Si", "2e", 0.7737, 0.25, 0.6985], ["S", "2e", 0.5704, 0.25, 0.8606], ["S", "2e", 0.6061, 0.25, 0.4305], ["S", "4f", 0.0139, 0.001, 0.2563]], "relaxed_in": "r²SCAN", "starting_structure": "a calculated one from the Alexandria database"}, "values": {"refractive_index_at_long_wavelengths": 2.03, "electronic_permittivity": 4.11, "refractive_index_at_589_nm": 2.07, "refractive_index_at_589_nm_by_polarisation": {"perpendicular to the ab plane": 2.04, "along b": 2.07, "at 3° from a": 2.11}, "birefringence_at_long_wavelengths": 0.059, "birefringence_at_589_nm": 0.066, "abbe_number": 33, "onset_of_direct_absorption_at_1_per_μm_eV": 3.55, "onset_above_band_gap_eV": 0.1, "onset_of_direct_absorption_at_10_per_μm_eV": 5.67, "direct_absorption_at_589_nm_per_μm": 0, "efficiency_of_an_ideal_solar_cell_0.5_μm_thick_by_direct_absorption_percent": 0.5}, "ground_state": {"method": "r²SCAN", "program": "dft", "energy_above_hull_meV_per_atom": 0, "magnetic_order": "antiferromagnetic"}, "notes_on_the_results": {"notes": ["Every transition is moved up by 2.58 eV, which makes the least direct gap 3.54 eV, as in HSE06. The band gap in HSE06 is 3.45 eV, and without phonons nothing is absorbed between the two.", "The transition across r²SCAN's least direct gap is forbidden or nearly so: its Kane energy 2|p|²/m is under 0.01 eV. The first transition at that point whose mean Kane energy is 1 eV or more lies 2.93 eV higher.", "Some polarisation reaches 1 per μm at 3.54 eV, but from 3.77 to 4.23 eV none does, and only at 5.04 eV do they all. The first polarisation lies at 32° from b and the last at 6° from c, 75° apart. In between, the strongest absorption falls back to 0.00 per μm, at 3.90 eV.", "Up to 11 eV, the mean ε₂, smoothed by 0.1 eV, has peaks of 0.19 at 4.4 eV and 8.0 at 9.1 eV.", "The shift exceeds the gap that it corrects, so the strength of the absorption near the edge is uncertain. Where that absorption is strong, the index is uncertain too, even at long wavelengths. In a magnet one shift for all transitions is crude, and those within an ion's own shell, which colour many such crystals, are missing. r²SCAN misplaces the f levels of Ce, so the transitions from or to them are unreliable.", "A weaker band lies below the main absorption, and the onset at 1 per μm may be either's.", "The remaining notes are on the crystal's structure and ground state.", "Beside the open 4f shell of trivalent Ce, the gap in r²SCAN usually opens at the 4f levels, and one of this size was typically a third of HSE06's in our tests."]}, "run_times": {"this_property": ["HSE06 single point with band energies (28 atoms, 12 k-points, bands at 4 k-points, spin-polarised): 29 min on 32 vCPUs (Intel Xeon).", "r²SCAN single point with independent-particle optics, with its SCF unconverged, 2 runs (28 atoms, 63 k-points, 170 empty bands, spin-polarised): 5.2 to 9.7 min each on 16 vCPUs (Intel Xeon).", "r²SCAN single point with independent-particle optics, 2 runs (28 atoms, 63 k-points, spin-polarised): 10 min (1 k-point for the optics, 89 empty bands) and 80 min (170 empty bands, k·p interpolation between the k-points) on 16 vCPUs (Intel Xeon).", "Together these used 43 vCPU-hours."]}}